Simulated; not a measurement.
{"formula": "CeRu4Sb12", "space_group": "Im-3", "property": "altermagnetism and spin splitting", "method": {"name": "r²SCAN", "program": "dft", "known_error": "Its classing of a given order agreed with a second analysis for all 137 antiferromagnets in our tests, so it is as sure as the calculated order and structure."}, "notes": ["In the calculated order, spins are opposed in all of the Ce–Ce pairs at 8.08 Å and in none at 9.33 Å. The real crystal's pattern can be another.", "The values leave out spin–orbit coupling.", "The remaining notes are on the crystal's structure and ground state.", "r²SCAN leaves the 4f electron of trivalent Ce at the Fermi level, which can make an insulator a metal. A partly filled 4f shell has several states in r²SCAN, and a calculation can end in one that is up to 0.1 eV per atom above the lowest.", "r²SCAN can give a metal moments that are too large, or that the real one lacks, and can choose the wrong order."], "structure": {"cell": {"a": 9.327}, "sites": [["Ce", "2a", 0, 0, 0], ["Ru", "8c", 0.25, 0.25, 0.25], ["Sb", "24g", 0, 0.1579, 0.3409]], "relaxed_in": "r²SCAN", "starting_structure": "a calculated one from the Materials Project"}, "values": {"is_altermagnet": false, "largest_spin_moment_within_a_sphere_μB": 1.05}, "ground_state": {"method": "r²SCAN", "program": "dft", "energy_above_hull_meV_per_atom": 0, "magnetic_order": "antiferromagnetic"}, "notes_on_the_results": {"notes": ["It isn't an altermagnet, since a translation takes one spin's atoms to the other's, which makes the two spins' bands the same at every k-point. None of the orders that were searched is one."]}}